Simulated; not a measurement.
{"formula": "NbVS4", "space_group": "Cmm2", "property": "band gap", "method": {"name": "HSE06, without phonons or spin–orbit coupling", "program": "dft", "known_error": "In our tests on 44 magnetic insulators of 3d metals, HSE06 missed the measured gap, mostly an edge of absorption, by 0.7 eV on average, and was usually too wide."}, "notes": ["Whether the gap is direct is judged in the zone of the magnetic cell, which is twice as large as the crystal's primitive cell and folds its bands.", "HSE06 can open a false gap in a magnetic chalcogenide, pnictide or intermetallic compound of V, Cr, Fe, Co or Ni that is really a metal, or make a real gap far too wide: in one of our tests three times the measured one.", "The remaining notes are on the crystal's structure and ground state.", "r²SCAN+rVV10 can choose the wrong magnetic order, or give one to a crystal that really has none."], "caution": "The crystal's structure or ground state is in some doubt; see the notes after the results.", "structure": {"cell": {"a": 3.28, "b": 12.338, "c": 5.639}, "sites": [["Nb", "2a", 0, 0, 0], ["V", "2b", 0, 0.5, 0.5026], ["S", "4e", 0, 0.1222, 0.6604], ["S", "4e", 0, 0.3754, 0.1777]], "relaxed_in": "r²SCAN+rVV10", "starting_structure": "a calculated one from the Open Quantum Materials Database"}, "values": {"band_gap_eV": 1.01, "gap_type": "indirect", "least_direct_gap_eV": 1.12}, "ground_state": {"method": "r²SCAN+rVV10", "program": "dft", "energy_above_hull_meV_per_atom": 43, "band_gap_eV": 0.41, "magnetic_order": "antiferromagnetic"}, "notes_on_the_results": {"notes": ["The remaining notes are on the crystal's structure and ground state.", "The crystal's relaxation moved far from the starting structure."]}, "run_times": {"this_property": ["HSE06 single point with band energies (12 atoms, 48 k-points, bands at 9 k-points, spin-polarised): 50 s on 16 vCPUs (AMD EPYC)."]}}